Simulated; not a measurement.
{"formula": "ThSe3", "space_group": "P2_1/m", "property": "electronic permittivity and Born charges", "method": {"name": "HSE06 perturbation theory, with the ions held, on the structure from r²SCAN+rVV10", "program": "dft", "known_error": "In our tests of HSE06 on 19 crystals without moments, the electronic permittivity was typically 2% from the measured one, and at worst 35% too low."}, "notes": ["The indices and the reflectance, at normal incidence, hold well below the gap and above the vibrations, and the polarisability is by Clausius and Mossotti's relation. A single permittivity is a mean over directions, and the single index and the reflectance follow from the mean electronic permittivity. The principal indices are listed lowest first, and the birefringence is their spread.", "Tensors have x along a and y in the plane of a and b, and a Born tensor is that of the atom at its site's listed position, with a row for each direction of the field. An element's sites are numbered in the structure's order.", "The structure's stability wasn't tested in HSE06.", "The values leave out spin–orbit coupling.", "The remaining notes are on the crystal's structure and ground state.", "The gap in r²SCAN+rVV10 is typically 20 to 30% too narrow, by our tests."], "caution": "Some of these results are doubtful; see the notes after them.", "values": {"electronic_permittivity": 6.21, "refractive_index": 2.49, "principal_refractive_indices": [2.258, 2.555, 2.647], "birefringence": 0.389, "reflectance_below_the_gap": 0.183, "electronic_polarisability_Å3_per_formula_unit": 17.6, "electronic_permittivity_tensor": [[7.01, 0, 0], [0, 6.53, 0], [0, 0, 5.1]], "born_charges_e": [{"site": "Th", "mean": 4.23, "tensor": [[3.96, 0, 0.08], [0, 5.83, 0], [0.06, 0, 2.91]]}, {"site": "Se1", "mean": -1.0, "tensor": [[-0.56, 0, -0.11], [0, -1.75, 0], [-0.53, 0, -0.69]]}, {"site": "Se2", "mean": -0.94, "tensor": [[-0.33, 0, 0.07], [0, -1.77, 0], [0.49, 0, -0.7]]}, {"site": "Se3", "mean": -2.3, "tensor": [[-3.07, 0, -0.03], [0, -2.31, 0], [-0.02, 0, -1.52]]}]}, "structure": {"cell": {"a": 5.746, "b": 4.239, "c": 9.624, "beta": 97.33}, "sites": [["Th", "2e", 0.2161, 0.25, 0.3412], ["Se", "2e", 0.0355, 0.25, 0.8334], ["Se", "2e", 0.6255, 0.25, 0.8437], ["Se", "2e", 0.736, 0.25, 0.4388]], "relaxed_in": "r²SCAN+rVV10", "starting_structure": "a calculated one from the Materials Project"}, "ground_state": {"method": "r²SCAN+rVV10", "program": "dft", "energy_above_hull_meV_per_atom": 6, "magnetic_order": "none"}, "notes_on_the_results": {"notes": ["Those differ slightly, which adds to the error of any difference between the runs, and can by itself fail a check.", "The field's first k-mesh was too coarse, so HSE06's response is from a finer one.", "Light that passes straight through the layers has indices of 2.555 and 2.647, which differ by 0.092.", "Where the gap without exact exchange is narrow or closed, as it is here, HSE06's electronic permittivity can be far off."]}, "run_times": {"this_property": ["HSE06 single point (8 atoms, 18 k-points): 23 s on 16 vCPUs (Intel Xeon).", "HSE06 DFPT permittivity and Born charges with their ground state (8 atoms, 18 k-points): 7.6 min on 16 vCPUs (Intel Xeon).", "r²SCAN DFPT permittivity and Born charges with their ground state (8 atoms, 18 k-points): 2.1 min on 4 vCPUs (Intel Xeon).", "r²SCAN DFPT permittivity and Born charges with their ground state (8 atoms, 72 k-points, further k-points of its own for the field's response): 40 s on 16 vCPUs (AMD EPYC).", "HSE06 DFPT permittivity and Born charges with their ground state (8 atoms, 80 k-points, further k-points of its own for the field's response): 4.3 min on 32 vCPUs (Intel Xeon).", "Together these used 4.8 vCPU-hours."]}}